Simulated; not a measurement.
{"formula": "Ge2W9O27", "space_group": "Cm", "property": "band gap", "method": {"name": "HSE06, without phonons or spin–orbit coupling", "program": "dft", "known_error": "In our tests HSE06 left no gap in two magnets that are measured to have one of about 1 eV or more."}, "notes": ["The calculation keeps the crystal's symmetry, so it could miss a gap that needs orbitals or charges to order, or atoms to pair.", "Spin–orbit coupling, which is left out, can open a gap in a partly filled 4d or 5d shell.", "An atomic sphere holds only a third to three quarters of a 4d or 5d ion's spin.", "The remaining notes are on the crystal's structure and ground state.", "The magnetic orders were compared without spin–orbit coupling, which is strong on W, and can change which is lowest.", "r²SCAN+U can choose the wrong magnetic order, or give one to a crystal that really has none.", "A U can give moments to a compound with one d electron that really has none, as it does the metal SrVO₃, and VO₂, whose ions really pair."], "caution": "The crystal's structure or ground state is in some doubt; see the notes after the results.", "structure": {"cell": {"a": 7.523, "b": 12.853, "c": 11.351, "beta": 90}, "sites": [["Ge", "2a", 0, 0, 0], ["Ge", "2a", 0.2133, 0, 0.2858], ["W", "2a", 0.5964, 0, 0.6249], ["W", "2a", 0.6061, 0, 0.9569], ["W", "2a", 0.6165, 0, 0.2925], ["W", "4b", 0.3498, 0.2405, 0.9592], ["W", "4b", 0.3707, 0.2584, 0.2936], ["W", "4b", 0.3815, 0.2609, 0.6267], ["O", "2a", 0.6029, 0, 0.4558], ["O", "2a", 0.606, 0, 0.1257], ["O", "2a", 0.617, 0, 0.7954], ["O", "4b", 0.1105, 0.2203, 0.9606], ["O", "4b", 0.1124, 0.2204, 0.2922], ["O", "4b", 0.1163, 0.2122, 0.6268], ["O", "4b", 0.2899, 0.3946, 0.6228], ["O", "4b", 0.3007, 0.3943, 0.291], ["O", "4b", 0.3262, 0.403, 0.9665], ["O", "4b", 0.3614, 0.256, 0.7947], ["O", "4b", 0.3636, 0.2492, 0.126], ["O", "4b", 0.3665, 0.25, 0.4586], ["O", "4b", 0.3947, 0.0973, 0.2906], ["O", "4b", 0.4199, 0.1054, 0.9574], ["O", "4b", 0.4366, 0.109, 0.6292]], "relaxed_in": "r²SCAN+U (U = 3 eV on W)", "starting_structure": "a calculated one from the Materials Project"}, "values": {"band_gap_eV": 0.0, "sizes_of_the_largest_moments_within_atomic_spheres_μB": {"W": 0.35}}, "ground_state": {"method": "r²SCAN+U", "program": "dft", "energy_above_hull_meV_per_atom": 55, "band_gap_eV": 0.0, "band_gap_with_spin_orbit_eV": 0.0, "magnetic_order": "ferrimagnetic", "kind_of_order_is_decided_in_this_method": false}, "notes_on_the_results": {"notes": ["Neither spin has a gap at the Fermi level in HSE06.", "The remaining notes are on the crystal's structure and ground state.", "The crystal's relaxation began in space group C2/m with 38 atoms in the primitive cell, and didn't keep that symmetry.", "The magnetic order is undecided, since the lowest states are too close to rank with confidence.", "The ground state's Fermi level lies about 0.7 eV above a gap of about 0.3 eV, with 2 electrons between them for every 38 atoms.", "The crystal comes out as a metal with its U, which suits insulators: a U favours moments, and an order of charges or orbitals that would open a gap can be missed."]}, "run_times": {"this_property": ["HSE06 single point with band energies, 2 runs (38 atoms, 30 k-points, bands at 6 k-points, spin-polarised): 5.0 to 5.2 min each on 32 vCPUs (Intel Xeon).", "PBEsol+U single point, 2 runs (38 atoms, 8 k-points, spin-polarised): 35 s each on 4 vCPUs (Intel Xeon).", "PBEsol+U search for the lowest filling of the orbitals (38 atoms, 8 k-points, spin-polarised, light settings): 2.5 min on 4 vCPUs (Intel Xeon).", "Together these used 5.7 vCPU-hours."]}}